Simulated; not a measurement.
{"formula": "Na3Cu2IrO6", "space_group": "C2/m", "property": "magnetic ordering temperature, exchange couplings and magnons", "method": {"name": "r²SCAN+U (U = 3 eV on Cu) fit to collinear orders' energies, with a classical Monte Carlo", "program": "The DFT code and UppASD 6.0.2", "known_error": "Our tests had too few crystals with such spins to give its error."}, "notes": ["The couplings are from the energies of collinear orders, with the relaxed crystal held. 25 runs were made, in cells of up to 24 atoms. The k-meshes have 75 to 150 points. The order's distortion, which is averaged out of the structure, is left out of these runs too. It lowers the calculated order, so the model can understate that order's stability and its ordering temperature.", "Without a U, this fit gave KCuF₃ five times its measured temperature, so with spins on Cu its temperatures may be far too high.", "The Curie–Weiss temperature is much rougher than an ordering temperature, and can have the wrong sign where couplings compete.", "A coupling's neighbours are the number of such pairs that an atom of its first site has, on average.", "With a U the couplings and magnons may still be too strong. Classical spins order too low, which can hide that in the temperature.", "The values leave out spin–orbit coupling.", "The remaining notes are on the crystal's structure and ground state.", "The magnetic orders were compared without spin–orbit coupling, which is strong on Ir, and can change which is lowest.", "r²SCAN+U can choose the wrong magnetic order, or give one to a crystal that really has none.", "Where Cu is beyond divalent, the gap and the moments can be false: r²SCAN with a U gave both to LaCuO₃, whose films are paramagnetic metals (Wang et al., arXiv:2504.07369, 2025)."], "caution": "Some of these results are doubtful; see the notes after them.", "structure": {"cell": {"a": 5.638, "b": 8.87, "c": 5.67, "beta": 112.95}, "sites": [["Na", "2a", 0, 0, 0], ["Na", "4g", 0, 0.3301, 0], ["Cu", "4h", 0, 0.1662, 0.5], ["Ir", "2d", 0, 0.5, 0.5], ["O", "4i", 0.2472, 0, 0.6771], ["O", "8j", 0.2066, 0.3368, 0.7183]], "relaxed_in": "r²SCAN+U (U = 3 eV on Cu)", "starting_structure": "a calculated one, made by putting other elements into a structure from the Materials Project or the Crystallography Open Database and relaxing it with the learned potential PET-OMat"}, "values": {"neel_temperature_K": 33, "mean_field_temperature_K": 244, "curie_weiss_temperature_K": 192, "model_keeps_the_order": true, "magnon_bandwidth_meV": null, "mean_spins_with_what_they_induce_μB": {"Cu": 1.0, "Ir": 2.0}, "chief_couplings": [{"pair": "Cu–Ir", "distance_Å": 2.96, "neighbours": 1, "spins": "parallel", "J_meV": 27.9}, {"pair": "Cu–Ir", "distance_Å": 3.18, "neighbours": 2, "spins": "half opposed", "J_meV": -7.5}, {"pair": "Cu–Ir", "distance_Å": 5.91, "neighbours": 1, "spins": "opposed", "J_meV": -1.9}, {"pair": "Cu–Cu", "distance_Å": 3.19, "neighbours": 2, "spins": "half opposed", "J_meV": 1.1}, {"pair": "Cu–Cu", "distance_Å": 5.64, "neighbours": 2, "spins": "opposed", "J_meV": -1.7}, {"pair": "Cu–Cu", "distance_Å": 5.92, "neighbours": 1, "spins": "parallel", "J_meV": 2.2}, {"pair": "Ir–Ir", "distance_Å": 5.25, "neighbours": 4, "spins": "half opposed", "J_meV": 14.0}, {"pair": "Ir–Ir", "distance_Å": 6.25, "neighbours": 2, "spins": "opposed", "J_meV": -1.7}]}, "ground_state": {"method": "r²SCAN+U", "program": "dft", "energy_above_hull_meV_per_atom": 29, "magnetic_order": "antiferromagnetic"}, "notes_on_the_results": {"notes": ["They are fitted to E = −Σ J e·e over pairs of unit vectors, so a positive J favours parallel spins. There are 16 couplings, out to 6.2 Å, which take in those of longer bonds. Of the couplings, 8 are too small to tell from none, and taken as none. The fit misses the energies by 0.55 meV per spin, where those energies span 60 meV per spin.", "All of one atom's couplings add up to: Cu +35.4, Ir +63.1 meV. In such a sum each counts as positive where it favours this order. In the model, parallel spins lie 5.9 meV per spin above this order, with the structure held.", "Cooled in UppASD, the model ends in a spiral or canted state, 0.04 meV per spin below this order. That gain is only 0.2% of the cooled state's energy. In that state the Cu–Ir pairs at 3.18 Å that are opposed in this order have a mean cosine of −0.86, and the Ir–Ir pairs at 5.25 Å that are opposed in this order have a mean cosine of −0.71. That is so near to this order that it counts as the same.", "In one direction its order has next to no stiffness, since its layers or chains are hardly coupled or since couplings cancel, and a lone layer or chain of such spins never quite orders. So the Monte Carlo's figure is only an estimate: the temperature at which the order spreads across the finite sample that was simulated, or across one of its layers. Whether and where the real crystal orders would depend on its anisotropy and on quantum fluctuations, which are left out. Couplings that oppose this order cancel 31% of those that favour it. The Monte Carlo's figure is sensitive to errors in that share.", "Since this order isn't stable in the model, it has no magnons.", "With the same couplings, quantum spins that all had one S would have mean-field and Curie–Weiss temperatures (S + 1)/S times as large as these classical ones. But the model's moments differ in size, and if the real spins do too, no such factor holds.", "The remaining notes are on the crystal's structure and ground state.", "In its magnetic order, a distortion strains the crystal by up to 0.8% and shifts atoms by up to 0.06 Å, which is averaged out in the structure that is given.", "The crystal has moments on Ir, which has no U, and in our tests on such compounds the gap in r²SCAN+U was typically a third of HSE06's."]}, "run_times": {"this_property": ["r²SCAN+U single point, 22 runs (24 atoms, spin-polarised): from 15 s (75 k-points) to 3.7 min (90 k-points) on 16 vCPUs (Intel Xeon), summing to 15 min.", "r²SCAN+U single point, 3 runs (12 atoms, 150 k-points, spin-polarised): 41 to 68 s each on 4 vCPUs (Intel Xeon), summing to 2.5 min.", "UppASD, classical Heisenberg Monte Carlo temperature scan with the model's ground state (6 spins and 32 couplings per cell, supercells of some thousands of spins): 33 s on 16 vCPUs (AMD EPYC).", "Together these used 4.3 vCPU-hours."]}}